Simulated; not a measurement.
{"formula": "CaMn4O8", "space_group": "P-1", "property": "effective masses", "method": {"name": "r²SCAN+U without spin–orbit coupling or phonons, as the bare bands' conductivity masses, averaged over each edge's carriers at 300 K", "program": "The DFT code and BoltzTraP2 26.3.1", "known_error": "We have no test on magnets, whose masses depend strongly on the functional and the U."}, "notes": ["A carrier's mass is the harmonic mean over directions.", "The distance to the next band is the least at one k-point, among the states within 0.1 eV of the edge.", "The moments are held in their order, which a real crystal may have lost at 300 K. Another order, even of nearly the same energy, can halve or double a heavy mass.", "Values are capped at 50 mₑ. A heavier mass is only rough, and the interpolation's noise can make it far too light.", "These masses can depend strongly on the U, and with the same U two codes differed by a quarter in one of our tests. Real carriers in such a crystal may hop as small polarons, which are left out.", "Coordinates of k are in the reciprocal axes of the conventional cell.", "The remaining notes are on the crystal's structure and ground state.", "In our tests on oxides, the gap in r²SCAN with a U missed measured ones by 0.5 eV on average, and was about as often too wide as too narrow.", "r²SCAN+U can choose the wrong magnetic order, or give one to a crystal that really has none."], "caution": "Some of these results are doubtful; see the notes after them.", "structure": {"cell": {"a": 5.714, "b": 5.831, "c": 5.835, "alpha": 89.64, "beta": 62.7, "gamma": 74.29}, "sites": [["Ca", "1a", 0, 0, 0], ["Mn", "2i", 0.0009, 0.4982, 0.746], ["Mn", "2i", 0.491, 0.5233, 0.2549], ["O", "2i", 0.2131, 0.3151, 0.9058], ["O", "2i", 0.2199, 0.3333, 0.399], ["O", "2i", 0.2454, 0.6897, 0.1365], ["O", "2i", 0.2523, 0.6807, 0.6515]], "relaxed_in": "r²SCAN+U (U = 1.7 eV on Mn)", "starting_structure": "a calculated one from the Materials Project"}, "values": {"electron_mass_mₑ": 1.7, "electron_masses_by_direction_mₑ": {"at 4° from c": 0.79, "at 18° from the normal to the bc plane": 2.0, "normal to the ac plane": "over 50"}, "electron_density_of_states_mass_mₑ": 5.5, "effective_density_of_conduction_states_at_300_K_per_cm3": 3.2e+20, "conduction_bottom_at": "zone-boundary point k = (0.5, 0.5, 0)", "distance_to_the_next_conduction_band_of_its_spin_eV": 0.4, "hole_mass_mₑ": 2.6, "hole_masses_by_direction_mₑ": {"at 19° from [10−1]": 1.2, "at 14° from c": 3.4, "at 2° from the normal to the ac plane": 41}, "hole_density_of_states_mass_mₑ": 4.1, "effective_density_of_valence_states_at_300_K_per_cm3": 2.1e+20, "valence_top_at": "zone-boundary point k = (0.5, 0, 0.5)", "distance_to_the_next_valence_band_of_its_spin_eV": 1.48}, "ground_state": {"method": "r²SCAN+U", "program": "dft", "energy_above_hull_meV_per_atom": 43, "magnetic_order": "antiferromagnetic"}, "notes_on_the_results": {"notes": ["Electrons, whose edge lies at the zone-boundary point k = (0.5, 0.5, 0): 0.79 mₑ at 4° from c, 2.02 at 18° from the normal to the bc plane and 250 normal to the ac plane, with a harmonic mean of 1.69. Their density-of-states mass, with all bands and valleys, is 5.46 mₑ. At the edge's own wavevector, the next band of its spin lies 0.57 eV higher. Among the states within 0.1 eV of the edge, that vertical distance falls to about 0.40 eV.", "The gap of these bands, 1.11 eV, is well under HSE06's, 2.28, but HSE06 can overstate the gaps of such compounds, so either may be the nearer."]}, "run_times": {"this_property": ["r²SCAN+U single point with band energies, 5 runs (13 atoms, 252 k-points, spin-polarised): from 27 s (bands at 170 k-points) to 76 s (bands at 320 k-points) on 16 vCPUs (AMD EPYC), summing to 4.3 min.", "BoltzTraP2, band interpolation and Boltzmann transport (13 atoms, 6 bands, 701 irreducible k-points): 16 s on 4 vCPUs (AMD EPYC).", "Together these used 71 vCPU-minutes."]}}